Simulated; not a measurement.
{"formula": "SrCr(AsO4)2", "space_group": "C2/m", "property": "electric field gradients and quadrupole couplings", "method": {"name": "r²SCAN+U (U = 1 eV on Cr)", "program": "dft", "known_error": "In our tests on 74 crystals, none a known magnet or with a U, 83 quadrupole couplings lay typically 10% from the measured ones, but small ones can be far off, and in four salts with nearly degenerate d orbitals Fe's Mössbauer splittings were mostly 1.6 to 3 times too large."}, "notes": ["The gradients are for atoms at rest. Vzz is the tensor's principal value of largest size. A coupling is the size of eQVzz/h, for the isotope's tabulated quadrupole moment Q (Stone, IAEA, INDC(NDS)-0833, 2021). A site's number counts its element's sites in the structure's order.", "The gradients are those of the magnetic state, whose order, uneven filling of the orbitals or slight distortion can give a site a gradient or an asymmetry that the structure's symmetry forbids. Where it makes a site's atoms differ, the largest is given. An NQR line leaves out the hyperfine field of that order, which would split it.", "The remaining notes are on the crystal's structure and ground state.", "r²SCAN+U can choose the wrong magnetic order, or give one to a crystal that really has none."], "caution": "The crystal's structure or ground state is in some doubt; see the notes after the results.", "structure": {"cell": {"a": 7.956, "b": 5.403, "c": 7.424, "beta": 94.3}, "sites": [["Sr", "2a", 0, 0, 0], ["Cr", "2c", 0, 0, 0.5], ["As", "4i", 0.3734, 0, 0.7107], ["O", "4i", 0.2313, 0, 0.5265], ["O", "4i", 0.3058, 0, 0.9159], ["O", "8j", 0.0057, 0.2426, 0.307]], "relaxed_in": "r²SCAN+U (U = 1 eV on Cr)", "starting_structure": "a calculated one from the Alexandria database"}, "values": {"sites": {"Sr": {"Vzz_1e21_V_per_m2": -9.2, "asymmetry": 0.31, "isotope": "87Sr", "quadrupole_coupling_size_MHz": 67.8, "highest_NQR_line_MHz": 11.2}, "Cr": {"Vzz_1e21_V_per_m2": 7.23, "asymmetry": 0.79, "isotope": "53Cr", "quadrupole_coupling_size_MHz": 26.2, "highest_NQR_line_MHz": 14.4}, "As": {"Vzz_1e21_V_per_m2": -6.98, "asymmetry": 0.57, "Vzz_axis": "towards a neighbouring O", "isotope": "75As", "quadrupole_coupling_size_MHz": 52.5, "highest_NQR_line_MHz": 27.6}, "O1": {"Vzz_1e21_V_per_m2": 11.6, "asymmetry": 0.14, "isotope": "17O", "quadrupole_coupling_size_MHz": 7.16, "highest_NQR_line_MHz": 2.14}, "O2": {"Vzz_1e21_V_per_m2": 13.7, "asymmetry": 0.05, "isotope": "17O", "quadrupole_coupling_size_MHz": 8.45, "highest_NQR_line_MHz": 2.53}, "O3": {"Vzz_1e21_V_per_m2": 12.7, "asymmetry": 0.41, "isotope": "17O", "quadrupole_coupling_size_MHz": 7.86, "highest_NQR_line_MHz": 2.29}}}, "ground_state": {"method": "r²SCAN+U", "program": "dft", "energy_above_hull_meV_per_atom": 50, "magnetic_order": "antiferromagnetic"}, "notes_on_the_results": {"notes": ["By Löwdin's projections, As's p orbital along the axis of Vzz holds 0.66 electrons, and the two across it 0.66 each on average. These counts move charge from anions to cations, so they compare only between sites with like neighbours, and to about 0.03 electron. In our tests an imbalance of under 0.2 electron followed the gradient poorly.", "The remaining notes are on the crystal's structure and ground state.", "The electrons with a U may settle in several states, and this is the lowest that a search found in this cell.", "In our tests on oxides of tetravalent or pentavalent Cr, so narrow a gap in r²SCAN with a U was typically a quarter of HSE06's. So it may be several times too narrow, though the only one that we could set against measurement was too wide."]}, "run_times": {"this_property": ["r²SCAN+U single point with electric field gradients (24 atoms, 128 k-points, spin-polarised): 36 s on 16 vCPUs (AMD EPYC).", "r²SCAN+U single point (24 atoms, 128 k-points, spin-polarised): 46 s on 16 vCPUs (AMD EPYC).", "Together these used 22 vCPU-minutes."]}}